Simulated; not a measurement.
{"formula": "EuCrPoO6", "space_group": "P-31c", "property": "Mössbauer parameters", "of": {"nucleus": "151Eu"}, "method": {"name": "r²SCAN", "program": "dft", "known_error": "In our tests its isomer shifts missed 26 measured ones by 1.3 mm/s on average, of a range of 14."}, "notes": ["The parameters are for atoms at rest. Velocities are for the γ ray of 21.54 keV. The coupling is eQVzz, for the ground level's tabulated quadrupole moment Q of +903 mb (Stone, IAEA, INDC(NDS)-0833, 2021).", "The isomer shift is against EuF₃, from the density at the nucleus by a straight line that is fitted to the measured shifts of 26 sites. It spreads the shifts of Eu(II) about half as widely again as they are measured. For Eu(III) it has held only in oxides and a fluoride. Beside Cl and Br, r²SCAN left that ion partly divalent, and its shift 4 mm/s too low. We haven't compared this nucleus's calculated couplings with measured ones.", "Spin–orbit coupling is left out, which can move the gradients at and beside Eu and Po. In our tests it moved some heavy elements' by next to nothing, and Bi's in Bi₂Se₃ by over half.", "The gradients are those of the magnetic state, whose order, uneven filling of the orbitals or slight distortion can give a site a gradient or an asymmetry that the structure's symmetry forbids.", "In a metal, Eu that is really trivalent or of intermediate valence can come out too nearly divalent, with a shift that is several mm/s too low.", "The remaining notes are on the crystal's structure and ground state.", "Nearly all the compounds of Po from which the hull is built are copies of like elements' compounds, so a missing competing phase is likelier than usual.", "r²SCAN can make the volume of a compound of divalent Eu 5% too small. It also binds trivalent Eu too weakly, by about 0.6 eV for each Eu atom beyond its usual error, in our test against measurement.", "The ground state's band edges weren't searched for again with spin–orbit coupling, so its gap with that may be too wide. The ground state's two gaps alone don't show whether spin–orbit coupling has inverted the bands.", "r²SCAN can give a metal moments that are too large, or that the real one lacks, and can choose the wrong order."], "caution": "The crystal's structure or ground state is in some doubt; see the notes after the results.", "values": {"sites": {"Eu": {"isomer_shift_mm_per_s": -1.3, "quadrupole_coupling_mm_per_s": null}}}, "structure": {"cell": {"a": 5.27, "c": 10.056}, "sites": [["Eu", "2b", 0, 0, 0], ["Cr", "2c", "1/3", "2/3", 0.25], ["Po", "2d", "2/3", "1/3", 0.25], ["O", "12i", -0.0196, 0.354, 0.6407]], "relaxed_in": "r²SCAN", "starting_structure": "a guess, made by putting other elements into another crystal's structure, with its cell estimated from like compounds, by learned potentials and a fit to DFT's volumes"}, "ground_state": {"method": "r²SCAN", "program": "dft", "energy_above_hull_meV_per_atom": 178, "magnetic_order": "antiferromagnetic"}, "notes_on_the_results": {"notes": ["At Eu the calculation gives a quadrupole coupling eQVzz of −6.84 mm/s, from Vzz = −5.44 at 70° to its shortest bond (to O) and η = 0.71, with Vzz in 10²¹ V/m².", "No quadrupole coupling is given as a value, since the f shell isn't half full, and this calculation can't be relied on for which of its orbitals are filled.", "No hyperfine field is given, since in our tests at Eu and Gd its contact part was 3 to 8 times the whole measured field.", "The remaining notes are on the crystal's structure and ground state.", "Its Eu has a moment of about 6 μB, which marks it as trivalent, or nearly so. The real trivalent ion has no moment in its ground state, since its orbital moment, which is left out here, cancels its spin. r²SCAN also puts its one empty majority-spin 4f level at or just above the Fermi level, which closes any real gap or makes it far too narrow.", "In its magnetic order, a distortion strains the crystal by up to 0.5% and shifts atoms by up to 0.03 Å, which is averaged out in the structure that is given.", "r²SCAN puts europium's filled 4f states too high, which often closes a gap. In that functional the crystal's electrons nearly fill whole bands, so the real one may well be a semiconductor."]}, "run_times": {"this_property": ["r²SCAN single point with electric field gradients, 2 runs (36 atoms, spin-polarised): 4.1 min (96 k-points) and 7.0 min (224 k-points) on 16 vCPUs (Intel Xeon)."]}}